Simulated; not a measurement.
{"formula": "HgSe", "space_group": "F-43m", "property": "the elastic constants, and the bulk, shear and Young's moduli", "method": {"name": "small strains, starting from the crystal as relaxed in SCAN", "program": "VASP 6.6.1", "run_in": "SCAN", "as_run": ["VASP strained the relaxed crystal, in SCAN."], "in_general": "The cell is strained slightly along each independent direction, its atoms are relaxed, and the elastic constants are read from the stresses, in the ground state's own method and magnetic order. The moduli are Hill's means for a dense polycrystal at 0 K. They say how a perfect crystal gives at first, and nothing of when it yields or breaks. Our DFT code, VASP or ABINIT gives the forces and stresses, and our own scripts fit the constants to them. Outside our DFT code they also relax the atoms, and they correct VASP's stress for its cutoff."}, "notes": ["VASP strained the relaxed crystal, in SCAN."], "structure": {"cell": {"a": 6.147}, "sites": [["Hg", "4a", 0, 0, 0], ["Se", "4c", 0.25, 0.25, 0.25]], "relaxed_in": "SCAN", "starting_structure": "a measured one from the Crystallography Open Database"}, "values": {"bulk_modulus_in_GPa": 52, "shear_modulus_in_GPa": 14, "Young's_modulus_in_GPa": 39}, "notes_on_the_results": {"notes": ["Elastic constants in GPa (atoms relaxed under strains of about 2%): C₁₁ = 62.0, C₁₂ = 46.8, C₄₄ = 21.4.", "A polycrystal, by Hill's mean: bulk modulus 51.9 GPa, shear modulus 14.1 GPa, Young's modulus 38.8 GPa, Poisson's ratio 0.38."]}, "run_times": {"this_calculation": ["The learned potential PET-OMat, finite-difference Hessian to precondition DFT's relaxation, 2 runs (2 atoms): 8 to 9 s each on 4 vCPUs (AMD EPYC).", "VASP, SCAN relaxation in a fixed cell for the elastic constants, 2 runs (2 atoms, 19×19×19 k-mesh): 11 min (3 steps) and 13 min (4 steps) on 16 vCPUs (AMD EPYC).", "Together these used 6.6 vCPU-hours."]}}